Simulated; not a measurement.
{"formula": "CsMg3ZnP3", "space_group": "Pmm2", "property": "orbital make-up of the electronic states", "method": {"name": "r²SCAN, with Löwdin's projections of the states", "program": "our DFT code", "known_error": "In our tests on 61 crystals, our DFT code and VASP agreed within 0.05 eV on a centre and 1 point on a share nine times in ten, but another choice of orbitals often changes a share by 10 to 60% of itself, and typically moves a centre by 0.1 eV, or by 0.3 for an early metal's d and 0.7 for a metal's p."}, "notes": ["Our DFT code projects the states on free atoms' orbitals, made orthogonal by Löwdin's method, and our own script averages over energy, so counts and shares are approximate.", "A shell's centre is the mean energy of the middle 80% of its filled states, over all its element's atoms, and its marks are the means around their 10% and 90% points. Its count includes its share of the bonds, so a formally empty shell has one too.", "In our tests against measurement (in arXiv:1505.05245 and arXiv:2007.11150), r²SCAN put the d states of Zn and Cd 1.6 to 3.2 eV too high.", "Energies are from the valence-band top, and states are counted down to −17 eV. A shell may have gaps between its marks, so its centre is a mean and needn't be a level. Weight in a distant band can pull a mark far out, and the centre too.", "The shares of the highest filled and the lowest empty state are means over any states that are degenerate with them. Those within 0.3 eV can differ, since a flatter band nearby can outweigh that state.", "The empty d shell of Cs isn't projected on, so the other atoms' shares take in part of that weight.", "These states are calculated without spin–orbit coupling, which would split Cs 5p.", "The remaining notes are on the crystal's structure and ground state.", "The gap in r²SCAN is typically 20 to 30% too narrow, by our tests."], "caution": "Some of these results are doubtful; see the notes after them.", "structure": {"cell": {"a": 4.209, "b": 4.37, "c": 10.534}, "sites": [["Cs", "1a", 0, 0, 0], ["Mg", "1b", 0, 0.5, 0.3535], ["Mg", "1c", 0.5, 0, 0.3421], ["Mg", "1c", 0.5, 0, 0.65], ["Zn", "1b", 0, 0.5, 0.6593], ["P", "1a", 0, 0, 0.501], ["P", "1d", 0.5, 0.5, 0.2252], ["P", "1d", 0.5, 0.5, 0.7709]], "relaxed_in": "r²SCAN", "starting_structure": "a calculated one from the Open Quantum Materials Database"}, "values": {"filled_shells": {"Cs 5p": {"electrons_per_atom": 6.0, "centre_eV": -8.41, "lower_mark_eV": -8.9, "upper_mark_eV": -8.2}, "Zn 3d": {"electrons_per_atom": 10.0, "centre_eV": -6.76, "lower_mark_eV": -6.9, "upper_mark_eV": -6.5}, "P 3p": {"electrons_per_atom": 4.9, "centre_eV": -1.72, "lower_mark_eV": -4.1, "upper_mark_eV": -0.4}}, "shares_within_0.3_eV_of_the_valence_band_top_percent": {"P 3p": 93, "Zn 3d": 1, "the rest": 6}, "shares_within_0.3_eV_of_the_conduction_band_bottom_percent": {"P 3p": 4, "the rest": 95}, "shares_of_the_highest_filled_state_percent": {"P 3p": 95, "Zn 3d": 1, "the rest": 4}, "shares_of_the_lowest_empty_state_percent": {"the rest": 100}}, "ground_state": {"method": "r²SCAN", "program": "our DFT code", "energy_above_hull_meV_per_atom": 7, "magnetic_order": "none"}, "notes_on_the_results": {"notes": ["The highest energy at which Cs 5p holds most of the states is −8.08 eV, and the next band begins 1.15 eV above that.", "The rest of the states lies in shells that aren't named, such as most elements' outer s, or in no orbital, as between the atoms. At the conduction-band bottom it is so large that the named shells are a poor description. Most metals' empty p shells aren't projected on, so their neighbours' counts and shares take in part of that weight."]}, "run_times": {"this_property": ["Our DFT code, r²SCAN single point with density of states (8 atoms, 108 k-points, 1,014-point k-mesh for the density of states): 25 s on 16 vCPUs (Intel Xeon)."]}}